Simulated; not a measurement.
{"formula": "CoIr3", "space_group": "I4/mmm", "property": "magnetic ground state among collinear orders", "method": {"name": "r²SCAN", "program": "dft", "known_error": "On metals of V to Ni other than oxides and halides in our tests, it told rightly whether a magnet has a net moment or is an antiferromagnet in 82 of 96, made strong magnets' net moments 14% too large on average, and gave moments to 13 of 22 that have no magnetic order. Its competing phases and elements may have used one too. Put on one zero, their energies agreed within 0.13 meV per atom in nine of ten, but about one magnetic run in fifty ended in another state."}, "notes": ["The moments are spins alone, and a site's is that within a sphere whose radius is about 0.4 of its atom's shortest bond.", "A label such as Ir1 counts that element's sites, in the structure's order.", "The values with spin–orbit coupling rest on a further run, with no atom moved and the spins started along c. All the others leave it out.", "Moments that are too large can reverse the polarisation's sign, as they do in iron.", "r²SCAN puts the magnetic metals Cr, Fe and Co too low in energy beside many of their compounds, so one that has been made can seem unstable, most of all where that element is among its competing phases.", "In our tests r²SCAN made most magnetic metals' net moments too large, a few by over half. A weak moment can be several times too large, and even a large one may not be real."], "caution": "Some of these results are doubtful; see the notes after them.", "values": {"magnetic_order": "ferromagnetic", "kind_of_order_is_decided_in_this_method": true, "net_moment_μB_per_formula_unit": 2.64, "magnetisation_T": 0.57, "site_moments_μB": {"Co": 2.08, "Ir1": 0.1, "Ir2": 0.29}, "spin_polarisation_at_fermi_level_percent": -22, "with_spin_orbit": {"sizes_of_spin_moments_μB": {"Co": 2.06, "Ir": {"from": 0.1, "to": 0.28}}, "net_spin_moment_μB_per_formula_unit": 2.61}, "without_it_on_the_same_k_points": {"sizes_of_spin_moments_μB": {"Co": 2.08, "Ir": {"from": 0.1, "to": 0.29}}, "net_spin_moment_μB_per_formula_unit": 2.65}, "list_of_orders": [{"order": "parallel spins", "energy_meV_per_magnetic_atom": 0}, {"order": "spins opposed in 1/4 of the Co–Co pairs at 3.80 Å, 1/4 at 4.61 Å and half at 7.50 Å", "energy_meV_per_magnetic_atom": 10.6}, {"order": "spins opposed in half of the Co–Co pairs at 3.80 Å, half at 4.61 Å and all at 7.50 Å", "energy_meV_per_magnetic_atom": 24}, {"order": "spins opposed in all of the Co–Co pairs at 3.80 Å, half at 4.61 Å and none at 7.50 Å", "energy_meV_per_magnetic_atom": 77}]}, "structure": {"cell": {"a": 3.804, "c": 7.494}, "sites": [["Co", "2a", 0, 0, 0], ["Ir", "2b", 0, 0, 0.5], ["Ir", "4d", 0, 0.5, 0.25]], "relaxed_in": "r²SCAN", "starting_structure": "a calculated one from the Alexandria database"}, "ground_state": {"method": "r²SCAN", "program": "dft", "energy_above_hull_meV_per_atom": 3}, "notes_on_the_results": {"notes": ["By their coarse meshes of k-points, the list's energies can be several meV off.", "The polarisation is averaged over about 0.1 eV, and is negative since it favours the minority spin.", "Learned potentials relaxed some other structures of this formula and put them higher, and DFT didn't calculate them, so one may still be lower.", "This is the lowest state found from eight collinear starts. The list's distances and energies, per Co, are from rougher runs with fewer k-points, on the structure relaxed from parallel spins. With the two compared states relaxed and with the full k-points, the best other state lies 4.6 meV per Co higher. The list leaves out further states, from +81 up.", "By our own fit to the orders' energies, the couplings compete. So a non-collinear order, which this search leaves out, may be lower."]}}